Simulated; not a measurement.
{"material": "Fd-3m LuRh₂(111) on I4/mmm MoSi₂(110)", "family": "joints between two conductors", "design": {"substrate": "MoSi2", "film": "LuRh2", "fit": 1}, "method": "One abrupt interface between two stoichiometric slabs in vacuum, at 0 K, with the film strained to the substrate. Indices are on the axes of each space group's standard setting. Each crystal was relaxed beforehand in r²SCAN+rVV10 in VASP. The learned potential PET-MAD ranked its faces and endings, and with D3 chose the arrangement, and but for magnetic metals and some other magnets set the film's thinning and inner displacements and each slab's far face, which DFT holds as they are. r²SCAN+rVV10 in our DFT code (PAW, 480 eV, dipole correction) relaxed up to 6 Å on each side of the interface, and the same atoms of each slab alone, for up to three pairs of endings. The values are those of the pair with the highest work of separation less the cost of its two cuts, which is the potential's less what the bare slabs gain in DFT.", "check_against_measurements": {"summary": "The works were compared with published values for 30 pairs. The 6 pairs of solid elements, whose values rest on estimated surface energies, were 0.27 J/m² off (root mean square), but the 24 of a metal on a carbide, nitride or boride, mostly measured as liquid drops and then raised by 28% (the median by which the solid metals' calculated surface energies exceed their liquids' measured surface tensions), were 1.3 J/m² too high on average, and their differences hardly beat predicting none (1.15 against 1.26 J/m²). The work functions of 41 faces, nearly all of elements, were 0.31 eV off, and 0.11 eV too low on average. Works between other compounds, and the distance, are unchecked. About a fifth of the library was added after this comparison: most of its magnets, ordered alloys and semimetals, every crystal of over 24 atoms, and those with Pr, Nd or a noble gas.", "properties": {"work of separation": {"bar": "missed, with an error in a change of 1.18 J/m², against a bar of 0.45 and 1.44 for predicting no change", "least_change_taken_as_resolved": "1.45 J/m²"}, "contact potential": {"bar": "missed, with an error in a change of 0.41 eV, against a bar of 0.30 and 0.82 for predicting no change", "least_change_taken_as_resolved": "0.45 eV"}}}, "known_limit": "Where our DFT code holds a lanthanide's 4f shell in the core, it uses pslibrary's PAW files with an added f projector. That projector was set by agreement with VASP, so a repeat in VASP isn't wholly independent.", "warnings": ["The 4f electrons of Lu are held in the core, as for a trivalent atom, by pslibrary's PAW files with an added f projector that was set by agreement with VASP.", "Nothing tests how far the two crystals would react in time, or whether this interface could be grown. Other faces, endings or oxygen contents can give very different values."], "substrate": {"formula": "MoSi2", "space_group": "I4/mmm", "lattice_lengths_A": [3.198, 3.198, 7.817], "face": "(110)", "cells_in_the_ending": 1, "outer_planes_before_relaxing": "MoSi₂, MoSi₂ at 2.3 Å", "on_the_relaxed_bare_face": "each element's outermost atom lies at a depth of 0.0 Å for Si and 0.1 Å for Mo", "bare_work_function_eV": 4.17}, "film": {"formula": "LuRh2", "space_group": "Fd-3m", "lattice_lengths_A": [7.389, 7.389, 7.389], "face": "(111)", "cells_in_the_ending": 1, "outer_planes_before_relaxing": "Rh₃, Lu at 1.6 Å, Rh at 2.1 Å, Lu at 2.7 Å", "on_the_relaxed_bare_face": "each element's outermost atom lies at a depth of 0.0 Å for Rh and 1.2 Å for Lu", "note": "The lattice lengths are the unstrained crystal's, and the bare levels the strained film's.", "bare_work_function_eV": 5.24}, "fit": "3 cells of LuRh₂(111) on 4 of MoSi₂(110), with [11-2] along [1-11], in 70.7 Å² and 126 atoms; the film is strained by −0.1% and −0.3% in the plane and +0.3% along its normal", "values": {"work_of_separation_J_per_m2": 4.3, "shortest_distance_across_A": 2.43, "contact_potential_eV": 1.07}, "standard_errors": {}, "definitions": {"work_of_separation_J_per_m2": "The energy to part the interface into two relaxed slabs, with the film still strained.", "shortest_distance_across_A": "The shortest distance between an atom of the substrate and one of the film.", "contact_potential_eV": "The film's work function less the substrate's, on the bare faces that join."}, "search": ["the learned potential PET-MAD, with D3's dispersion, relaxed 30 placings of 3 pairs of endings, and has a work of separation of 4.65 J/m² for this one", "MoSi₂ ends, before relaxing and in one cell of its face, in MoSi₂, MoSi₂ at 2.3 Å", "LuRh₂ ends, before relaxing and in one cell of its face, in Rh₃, Lu at 1.6 Å, Rh at 2.1 Å, Lu at 2.7 Å"], "other_endings": ["in the same DFT with LuRh₂ ending in Lu, Rh at 0.5 Å, Lu at 1.1 Å, Rh₃ at 2.7 Å, which ranks 0.70 J/m² behind: contact potential −0.34 eV and work of separation 3.60 J/m², with a bare work function of 3.84 eV for LuRh₂ and Rh–Si nearest across (its joined cell's furthest atom, of Lu, moved 0.64 Å)"], "bonding": "shortest distance across 2.43 Å (Rh–Si, the film's atom first); contacts within 1.17 times their covalent radii and 0.7 Å of both atoms' shortest: Rh–Si 25.5 per nm² at 2.43–2.59 Å, Rh–Mo 12.7 per nm² at 2.62–2.71 Å", "structure": {"cell_A": [[9.031, 0.0, 0.0], [-4.502, 7.829, 0.0], [0.0, 0.0, 38.4]], "symbols": "Mo Si Si Mo Si Si Mo Si Si Mo Si Si Mo Si Si Mo Si Si Mo Si Si Mo Si Si Mo Si Si Mo Si Si Mo Si Si Mo Si Si Mo Si Si Mo Si Si Mo Si Si Mo Si Si Mo Si Si Mo Si Si Mo Si Si Mo Si Si Mo Si Si Mo Si Si Mo Si Si Mo Si Si Lu Rh Lu Rh Rh Rh Lu Rh Lu Rh Rh Rh Lu Rh Lu Rh Rh Rh Lu Rh Lu Rh Rh Rh Lu Rh Lu Rh Rh Rh Lu Rh Lu Rh Rh Rh Lu Rh Lu Rh Rh Rh Lu Rh Lu Rh Rh Rh Lu Rh Lu Rh Rh Rh", "substrate_atoms": 72, "positions_from_the_learned_potential_A": [[1.14, 1.96, 7.15], [-1.14, 3.28, 7.06], [3.41, 0.65, 7.06], [0.0, 0.0, 9.33], [2.25, 1.31, 9.29], [0.02, 2.61, 9.29], [1.13, 1.96, 11.56], [-1.13, 3.27, 11.56], [3.4, 0.65, 11.56], [-4.5, 7.83, 13.79], [2.25, 1.31, 13.8], [0.02, 2.6, 13.8], [1.14, 1.96, 16.05], [-1.12, 3.26, 16.04], [3.39, 0.65, 16.04], [0.0, 0.0, 18.16], [2.24, 1.26, 18.32], [-0.01, 2.56, 18.32], [-1.11, 5.88, 7.15], [-3.39, 7.19, 7.06], [1.16, 4.56, 7.06], [-2.25, 3.92, 9.33], [0.0, 5.23, 9.29], [-2.24, 6.52, 9.29], [-1.12, 5.87, 11.56], [-3.38, 7.18, 11.56], [1.15, 4.56, 11.56], [-2.25, 3.91, 13.8], [-0.0, 5.23, 13.8], [-2.23, 6.51, 13.8], [-1.12, 5.86, 16.04], [-3.37, 7.17, 16.03], [1.15, 4.57, 16.07], [-2.21, 3.87, 18.21], [0.0, 5.22, 18.34], [-2.23, 6.56, 18.34], [5.65, 1.96, 7.15], [3.38, 3.28, 7.06], [7.92, 0.65, 7.06], [4.52, 0.0, 9.33], [6.77, 1.31, 9.29], [4.53, 2.61, 9.29], [5.65, 1.96, 11.56], [3.38, 3.27, 11.56], [7.91, 0.65, 11.56], [4.51, 0.0, 13.8], [6.76, 1.31, 13.8], [4.53, 2.6, 13.8], [5.64, 1.95, 16.04], [3.39, 3.27, 16.07], [7.9, 0.65, 16.03], [4.47, 0.01, 18.21], [6.8, 1.33, 18.33], [4.53, 2.6, 18.34], [3.4, 5.88, 7.15], [1.13, 7.19, 7.06], [5.67, 4.56, 7.06], [2.27, 3.92, 9.33], [4.52, 5.23, 9.29], [2.28, 6.52, 9.29], [3.4, 5.87, 11.56], [1.13, 7.18, 11.56], [5.66, 4.56, 11.56], [2.26, 3.92, 13.8], [4.51, 5.22, 13.81], [2.28, 6.52, 13.81], [3.4, 5.88, 16.04], [1.12, 7.18, 16.08], [5.67, 4.55, 16.09], [2.3, 3.97, 18.22], [4.51, 5.21, 18.34], [2.28, 6.51, 18.34], [3.01, 5.17, 31.34], [6.02, 5.17, 31.04], [4.51, 2.56, 30.23], [2.25, 6.49, 28.85], [4.53, 5.17, 28.85], [2.25, 3.85, 28.85], [4.51, 2.56, 27.14], [3.01, 5.17, 26.72], [6.02, 5.17, 26.16], [3.75, 3.87, 24.57], [6.03, 2.57, 24.55], [3.77, 6.46, 24.56], [6.01, 5.16, 22.97], [4.49, 2.56, 22.45], [3.0, 5.15, 21.61], [5.36, 1.29, 20.35], [2.99, 2.47, 20.3], [5.2, 3.91, 20.34], [-1.5, 7.78, 31.34], [1.51, 7.78, 31.04], [-0.0, 5.17, 30.23], [2.24, 1.27, 28.85], [0.02, 7.78, 28.85], [-2.26, 6.46, 28.85], [0.0, 5.17, 27.14], [-1.5, 7.78, 26.72], [1.51, 7.78, 26.16], [-0.76, 6.47, 24.56], [1.52, 5.18, 24.55], [3.76, 1.24, 24.56], [1.51, 7.77, 22.97], [0.01, 5.16, 22.45], [-1.48, 7.78, 21.65], [0.67, 3.81, 20.31], [-1.53, 5.27, 20.35], [0.82, 6.44, 20.33], [7.52, 2.56, 31.34], [1.5, 2.56, 31.04], [4.52, 7.77, 30.23], [6.76, 3.88, 28.85], [0.01, 2.56, 28.85], [6.76, 1.24, 28.85], [4.52, 7.78, 27.14], [7.52, 2.56, 26.72], [1.5, 2.56, 26.16], [8.26, 1.26, 24.55], [-2.99, 7.79, 24.55], [-0.75, 3.85, 24.56], [1.5, 2.57, 22.95], [4.51, 7.76, 22.45], [7.51, 2.59, 21.65], [5.26, 6.49, 20.33], [3.02, 7.78, 20.34], [0.74, 1.25, 20.37]], "relaxed_positions_A": [[1.14, 1.96, 7.15], [-1.14, 3.28, 7.06], [3.41, 0.65, 7.06], [0.0, 0.0, 9.33], [2.25, 1.31, 9.29], [0.02, 2.61, 9.29], [1.13, 1.96, 11.56], [-1.13, 3.27, 11.56], [3.4, 0.65, 11.56], [-4.5, 7.84, 13.8], [2.25, 1.31, 13.81], [0.02, 2.61, 13.81], [1.14, 1.97, 16.06], [-1.12, 3.27, 16.06], [3.4, 0.65, 16.06], [0.0, 0.0, 18.23], [2.23, 1.27, 18.35], [-0.0, 2.56, 18.35], [-1.11, 5.88, 7.15], [-3.39, 7.19, 7.06], [1.16, 4.56, 7.06], [-2.25, 3.92, 9.33], [0.0, 5.23, 9.29], [-2.24, 6.52, 9.29], [-1.12, 5.87, 11.56], [-3.38, 7.18, 11.56], [1.15, 4.56, 11.56], [-2.25, 3.92, 13.8], [0.0, 5.23, 13.82], [-2.23, 6.52, 13.81], [-1.12, 5.87, 16.06], [-3.38, 7.17, 16.05], [1.15, 4.57, 16.08], [-2.22, 3.89, 18.24], [0.01, 5.22, 18.36], [-2.24, 6.55, 18.38], [5.65, 1.96, 7.15], [3.38, 3.28, 7.06], [7.92, 0.65, 7.06], [4.52, 0.0, 9.33], [6.77, 1.31, 9.29], [4.53, 2.61, 9.29], [5.65, 1.96, 11.56], [3.38, 3.27, 11.56], [7.91, 0.65, 11.56], [4.52, 0.0, 13.8], [6.76, 1.31, 13.81], [4.53, 2.61, 13.82], [5.65, 1.95, 16.06], [3.39, 3.27, 16.08], [7.9, 0.65, 16.05], [4.48, 0.02, 18.25], [6.8, 1.32, 18.37], [4.53, 2.61, 18.36], [3.4, 5.88, 7.15], [1.13, 7.19, 7.06], [5.67, 4.56, 7.06], [2.27, 3.92, 9.33], [4.52, 5.23, 9.29], [2.28, 6.52, 9.29], [3.4, 5.87, 11.56], [1.13, 7.18, 11.56], [5.66, 4.56, 11.56], [2.26, 3.91, 13.81], [4.52, 5.23, 13.82], [2.28, 6.52, 13.82], [3.4, 5.88, 16.05], [1.13, 7.19, 16.1], [5.67, 4.56, 16.1], [2.3, 3.97, 18.25], [4.51, 5.22, 18.38], [2.28, 6.52, 18.37], [2.99, 5.12, 31.38], [6.0, 5.12, 31.08], [4.49, 2.51, 30.27], [2.23, 6.44, 28.89], [4.5, 5.12, 28.88], [2.23, 3.8, 28.88], [4.49, 2.51, 27.18], [2.99, 5.13, 26.76], [6.0, 5.12, 26.2], [3.73, 3.83, 24.6], [6.0, 2.52, 24.6], [3.74, 6.41, 24.61], [5.99, 5.14, 23.01], [4.47, 2.52, 22.51], [2.99, 5.13, 21.64], [5.36, 1.27, 20.39], [2.98, 2.44, 20.35], [5.2, 3.89, 20.41], [-1.53, 7.73, 31.38], [1.49, 7.73, 31.08], [-0.02, 5.12, 30.27], [2.22, 1.22, 28.89], [-0.01, 7.73, 28.88], [-2.28, 6.41, 28.88], [-0.02, 5.12, 27.18], [-1.52, 7.74, 26.76], [1.49, 7.73, 26.2], [-0.78, 6.43, 24.61], [1.5, 5.13, 24.6], [3.72, 1.19, 24.58], [1.5, 7.74, 23.01], [-0.0, 5.12, 22.51], [-1.5, 7.74, 21.66], [0.66, 3.77, 20.36], [-1.54, 5.26, 20.39], [0.82, 6.43, 20.4], [7.5, 2.51, 31.38], [1.48, 2.51, 31.08], [4.5, 7.73, 30.27], [6.74, 3.83, 28.89], [-0.02, 2.52, 28.88], [6.74, 1.19, 28.88], [4.5, 7.73, 27.18], [7.5, 2.52, 26.76], [1.48, 2.51, 26.2], [8.24, 1.22, 24.62], [-3.01, 7.74, 24.62], [-0.78, 3.79, 24.58], [1.49, 2.52, 22.99], [4.51, 7.75, 22.56], [7.49, 2.54, 21.67], [5.24, 6.47, 20.41], [3.03, 7.75, 20.42], [0.72, 1.21, 20.44]], "largest_force_eV_per_A": 0.029}, "run_times": ["structure search with the learned potential PET-MAD and D3 (126 atoms): 221 s on 16 vCPUs (AMD EPYC).", "r²SCAN+rVV10 relaxation of a slab in our DFT code, 4 runs (54 to 126 atoms): 105 to 879 s each on 16 vCPUs (Intel Xeon).", "r²SCAN+rVV10 single point of a slab in our DFT code, 4 runs (54 to 126 atoms): 144 to 906 s each on 16 vCPUs (Intel Xeon).", "r²SCAN+rVV10 relaxation of a slab in our DFT code (72 atoms): 64 s on 16 vCPUs (Intel Xeon).", "r²SCAN+rVV10 single point of a slab in our DFT code (72 atoms): 58 s on 16 vCPUs (Intel Xeon)."]}